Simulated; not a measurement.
{"formula": "Sr2RuIrO6", "space_group": "R-3", "property": "Mössbauer parameters", "of": {"nucleus": "193Ir"}, "method": {"name": "r²SCAN", "program": "dft", "known_error": "These runs use the DFT code's usual PAW data, as the ground state did."}, "notes": ["The hyperfine field rests on the calculated magnetic order, leaves out its orbital and dipolar parts, which can be as large, and isn't given as a value. It has hardly been tested at this nucleus, and may be several times off.", "Spin–orbit coupling is left out, which can move the gradients at and beside Ir. In our tests it moved some heavy elements' by next to nothing, and Bi's in Bi₂Se₃ by over half.", "The gradients are those of the magnetic state, whose order, uneven filling of the orbitals or slight distortion can give a site a gradient or an asymmetry that the structure's symmetry forbids.", "The gradient at Ir depends on how its open d shell is filled, which spin–orbit coupling, left out here, can change. In our tests on four salts of Fe with nearly degenerate d orbitals, the splittings were mostly 1.6 to 3 times too large.", "The remaining notes are on the crystal's structure and ground state.", "The magnetic orders were compared without spin–orbit coupling, which is strong on Ru and Ir, and can change which is lowest.", "r²SCAN can choose the wrong magnetic order, or give one to a crystal that really has none."], "caution": "The crystal's structure or ground state is in some doubt; see the notes after the results.", "values": {"sites": {"Ir": {"isomer_shift_mm_per_s": -1.69, "quadrupole_splitting_mm_per_s": 0.08, "Vzz_1e21_V_per_m2": 0.54, "asymmetry": 0, "Vzz_axis": "along c", "contact_hyperfine_field_T": null}}}, "structure": {"cell": {"a": 5.638, "c": 13.304}, "sites": [["Sr", "6c", 0, 0, 0.2506], ["Ru", "3a", 0, 0, 0], ["Ir", "3b", 0, 0, 0.5], ["O", "18f", 0.0054, 0.4385, 0.7496]], "relaxed_in": "r²SCAN", "starting_structure": "a calculated one from the Alexandria database"}, "ground_state": {"method": "r²SCAN", "program": "dft", "energy_above_hull_meV_per_atom": 26, "magnetic_order": "ferromagnetic"}, "notes_on_the_results": {"notes": ["The parameters are for atoms at rest. Velocities are for the γ ray of 73 keV. The splitting has the sign of eQVzz, for the ground level's tabulated quadrupole moment Q of +751 mb (Stone, IAEA, INDC(NDS)-0833, 2021).", "At Ir the calculation gives a contact hyperfine field of −12.3 T, counted as positive along the crystal's net spin moment.", "By Löwdin's projections in the DFT code, Ir's d orbitals hold 7.13 electrons, and dxy + dx²−y² − (dxz + dyz)/2 − dz² is −0.07, with z along the axis of Vzz. These counts move charge from anions to cations, so they compare only between sites with like neighbours, and to about 0.03 electron. A positive imbalance makes Vzz more positive, but uneven p orbitals, which aren't counted, often outweigh it.", "The isomer shift is against Ir metal, from the density at the nucleus by a straight line that is fitted to the measured shifts of 7 sites. So few sites make the known error itself unsure, and five of them are complex ions, which we calculated in salts of our own choice.", "The remaining notes are on the crystal's structure and ground state.", "Without a U, the gap in r²SCAN of a compound with moments on an open d shell can be several times too narrow."]}, "run_times": {"this_property": ["r²SCAN single point with electric field gradients (10 atoms, 8×8×8 k-mesh, spin-polarised): 44 s on 4 vCPUs (Intel Xeon).", "r²SCAN single point (10 atoms, 8×8×8 k-mesh, spin-polarised): 21 s on 16 vCPUs (AMD EPYC).", "Together these used 8.5 vCPU-minutes."]}}